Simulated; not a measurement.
{"material": "amorphous SiO₂/largely crystalline HfO₂ with an oxide layer of 75% Mo and 25% Ba", "family": "dipole layers between amorphous silica and largely crystalline hafnia", "design": {"dopant": "Mo", "codopant": "Ba", "share": 25}, "added_cations_1e14_per_cm2": {"Ba": 1.81, "Mo": 5.44}, "method": "Learned potentials made this structure. NEP89 quenched the two films, and PET-MAD relaxed them, and then, with every mass set to 25 u, melted the middle of the stack at 5000 K, held it at 3200 K for 4.5 ps, cooled it to 1400 K in 9 ps and then to 100 K, and relaxed it. r²SCAN at 500 eV (PAW, Γ point, dipole correction) then relaxed it for up to 12 steps, towards 0.12 eV/Å. Atoms tagged 0 stayed where the potentials put them, and those tagged 2 moved as one body. The undoped stacks' and crystalline oxides' values were calculated beforehand in the DFT code, with the same PAW files. A threshold shift is the vacuum step of a blank, which is the same stack with a layer of HfO₂, less this stack's.", "check_against_measurements": "This method missed its check: for six elements, differences between mean shifts were 0.32 V off, where 0.25 was allowed and predicting no change gives 0.44. That supports a large change's direction, and not its size. The other quantities are unchecked. No measured shift was compared for Ba. No measured shift was compared for Mo.", "limits": "There is no silicon channel, gate metal or fixed charge, and the layer was put at the interface by hand. The potentials have no explicit long-range electrostatics. PET-MAD's energies favour large dipoles more than r²SCAN's do, so it probably exaggerates differences between layers. The slab's free faces can set its gap. The melt's height is fixed by an assumed volume for each oxide, which the added thickness mostly repeats.", "note": "This is one small glass. Its step scatters from glass to glass by 0.6 to 1.2 V, depending on the layer, so only the mean of many is a prediction. A state's shares are as the DFT code divides it among the atoms, and another division would give other shares.", "zero_of_the_shifts": "The blank only adds HfO₂ to HfO₂, which should shift nothing, yet its vacuum step lies 0.26 ± 0.05 V from that of the stack with no layer, for an unknown cause. So the zero of these shifts is unsure by about that much, and those from the blank were mostly more negative than the measured ones.", "threshold_shift_of_all_cells_V": {"mean": -0.727, "standard_error": 0.089, "cells": 125, "mean_from_the_stack_with_no_layer": -0.458}, "r2SCAN": {"vacuum_step_hafnia_less_silica_eV": -0.9, "slab_gap_eV": 2.596, "highest_filled_state_shares": {"O": 0.95, "Si": 0.0, "Hf": 0.05, "Mo": 0.0, "Ba": 0.0}, "lowest_empty_state_shares": {"O": 0.36, "Si": 0.0, "Hf": 0.04, "Mo": 0.59, "Ba": 0.0}, "threshold_shift_V": -0.745, "largest_force_left_eV_per_angstrom": 0.649, "dopants": {"Ba": {"effective_coordination_number": 6.14, "oxygen_bond_angstrom": 2.738, "share_of_its_oxygens_on_Si": 0.14, "share_of_its_oxygens_on_Hf": 0.21}, "Mo": {"effective_coordination_number": 3.97, "oxygen_bond_angstrom": 1.789, "share_of_its_oxygens_on_Si": 0.04, "share_of_its_oxygens_on_Hf": 0.52}}, "Si_O_Si_bridges": 48, "oxygens_on_one_Si": 1, "O_O_bonds": 0}, "structure_from_the_learned_potentials": {"cell_angstrom": [10.5, 10.5, 31.0], "elements": "O O O O O O Si Si Si O O O Si O Si Si Si Si O O O O O Si O O O Si O O Si O O O Si O O O Si O O Si O O O O O Si Si O Si O O O O O Si O O Si O Si O Si Si Si O O Si O O O O Hf Hf O Hf Hf O O Hf O O O Hf O O O O O O O Hf O Hf O O O O O Hf Hf O O O Hf Hf Hf O Hf O Hf O O O Hf O Hf O O O O O Hf O O O O O Hf O O Hf O Hf O O O Hf O O Hf Hf O O O Mo Mo O Ba O Ba O O O O O O Mo O O O O Mo O O O O O Mo Mo O", "tags": "1100110000001101000110000111010110110110110000010000101110000101010101111222211212222121212221212122212221121111211212122121111222121111111122121111111111111111111111111111", "positions_angstrom": [[0.764, 5.32, 12.428], [2.939, 5.451, 10.83], [2.245, 6.961, 6.185], [9.739, 0.756, 5.399], [1.084, 1.088, 11.429], [7.367, 10.115, 10.15], [4.377, 3.445, 6.967], [8.325, 4.834, 6.747], [2.793, 5.748, 7.114], [3.972, 4.904, 6.334], [1.731, 2.239, 9.037], [9.006, 8.667, 5.726], [4.999, 0.115, 12.332], [4.054, 9.383, 12.836], [6.05, 4.673, 8.975], [7.839, 0.256, 11.58], [5.438, 9.182, 6.803], [8.047, 7.608, 6.524], [8.058, 1.578, 7.17], [3.112, 2.727, 11.121], [3.57, 7.915, 10.718], [2.16, 9.079, 7.936], [0.265, 2.458, 6.975], [9.608, 6.411, 8.758], [4.755, 3.789, 8.527], [7.121, 3.95, 9.943], [2.767, 6.931, 12.994], [0.441, 10.113, 11.477], [3.973, 8.956, 6.128], [8.623, 4.27, 12.039], [6.451, 1.424, 7.047], [7.827, 1.865, 11.415], [0.306, 6.526, 19.991], [10.213, 9.863, 7.606], [10.083, 4.746, 11.4], [0.385, 3.483, 10.779], [1.187, 9.284, 5.528], [5.411, 5.967, 9.789], [4.194, 3.033, 12.31], [9.506, 5.06, 7.86], [9.681, 5.914, 10.315], [2.427, 5.445, 12.387], [5.422, 9.258, 8.446], [1.712, 4.614, 7.586], [3.032, 2.526, 6.853], [6.487, 8.022, 6.397], [5.645, 2.652, 6.335], [3.848, 6.481, 9.946], [9.346, 2.083, 6.309], [3.34, 6.514, 8.426], [2.411, 8.58, 6.4], [6.914, 4.845, 7.594], [6.618, 10.332, 12.627], [8.411, 7.38, 8.132], [0.395, 9.508, 10.008], [9.349, 10.173, 12.024], [1.599, 2.408, 10.621], [0.404, 7.352, 8.529], [8.251, 6.157, 5.81], [1.647, 2.975, 7.608], [6.047, 0.08, 6.244], [2.958, 8.351, 12.198], [5.942, 1.275, 8.58], [7.306, 3.406, 11.457], [10.173, 9.781, 5.985], [5.898, 10.422, 9.472], [8.738, 3.546, 5.826], [4.873, 0.173, 10.704], [0.667, 8.96, 8.55], [5.741, 3.556, 12.023], [1.468, 9.099, 12.269], [4.462, 1.533, 12.958], [1.915, 10.228, 18.19], [2.05, 4.444, 24.069], [9.047, 4.438, 24.075], [0.298, 0.303, 23.777], [0.303, 7.028, 25.17], [7.298, 7.923, 21.436], [9.046, 1.654, 21.739], [7.301, 5.553, 23.79], [9.063, 0.197, 20.257], [7.301, 0.304, 23.784], [5.552, 5.884, 25.601], [0.282, 3.025, 23.586], [3.799, 1.775, 25.17], [9.043, 6.852, 21.702], [2.048, 0.635, 25.587], [5.571, 4.146, 21.955], [5.547, 3.072, 25.554], [4.846, 5.73, 15.407], [2.058, 8.328, 25.533], [3.817, 8.277, 23.582], [0.294, 1.776, 25.169], [3.67, 6.213, 20.26], [3.808, 7.03, 25.17], [10.113, 5.645, 15.349], [9.054, 8.325, 25.547], [7.333, 6.528, 19.902], [2.054, 5.888, 25.593], [2.042, 3.074, 25.536], [5.553, 9.69, 24.066], [0.23, 8.009, 21.499], [9.05, 0.63, 25.595], [3.803, 0.304, 23.775], [5.558, 8.326, 25.545], [7.28, 2.708, 21.486], [5.6, 5.295, 20.197], [5.553, 4.439, 24.078], [5.583, 9.371, 21.886], [3.874, 2.739, 21.39], [2.19, 4.226, 21.771], [5.526, 0.106, 20.278], [5.545, 0.63, 25.593], [7.337, 4.022, 19.984], [9.018, 4.16, 21.945], [7.297, 1.776, 25.177], [4.306, 3.739, 19.752], [9.049, 9.689, 24.068], [3.705, 0.87, 16.47], [9.056, 5.882, 25.599], [3.807, 3.025, 23.589], [8.911, 2.826, 16.276], [3.805, 5.552, 23.785], [2.02, 0.126, 20.291], [7.266, 1.208, 19.994], [9.037, 8.076, 17.377], [7.315, 9.202, 19.812], [9.041, 3.073, 25.553], [7.295, 3.023, 23.592], [2.051, 9.694, 24.062], [2.107, 1.67, 21.698], [0.3, 5.55, 23.784], [3.785, 7.882, 21.475], [0.282, 9.543, 15.972], [0.311, 2.693, 21.506], [9.032, 9.408, 21.891], [0.314, 1.26, 20.017], [0.238, 9.218, 19.868], [7.457, 9.376, 17.719], [1.993, 9.412, 21.921], [0.297, 8.275, 23.584], [7.306, 7.03, 25.176], [8.969, 5.322, 20.233], [7.307, 8.274, 23.587], [9.12, 10.437, 18.211], [5.53, 10.162, 18.164], [6.116, 6.135, 16.481], [0.176, 9.029, 17.635], [9.31, 5.129, 18.123], [9.079, 7.885, 14.78], [2.183, 5.182, 18.617], [3.633, 3.524, 17.206], [7.305, 2.193, 14.064], [3.758, 9.158, 19.906], [3.702, 8.649, 16.612], [6.571, 7.922, 16.47], [1.95, 6.909, 21.727], [6.026, 2.575, 16.492], [3.706, 10.038, 17.554], [0.909, 3.75, 16.801], [3.324, 4.232, 13.098], [7.5, 0.092, 16.026], [1.138, 7.647, 17.696], [9.856, 4.443, 16.592], [3.772, 1.158, 19.822], [7.548, 5.314, 15.904], [5.537, 5.505, 18.055], [5.509, 1.585, 21.724], [0.323, 4.101, 20.11], [1.814, 5.467, 20.255], [7.412, 1.898, 15.728], [5.572, 6.859, 21.646]]}, "structure_after_r2SCAN": {"cell_angstrom": [10.5, 10.5, 31.0], "elements": "O O O O O O Si Si Si O O O Si O Si Si Si Si O O O O O Si O O O Si O O Si O O O Si O O O Si O O Si O O O O O Si Si O Si O O O O O Si O O Si O Si O Si Si Si O O Si O O O O Hf Hf O Hf Hf O O Hf O O O Hf O O O O O O O Hf O Hf O O O O O Hf Hf O O O Hf Hf Hf O Hf O Hf O O O Hf O Hf O O O O O Hf O O O O O Hf O O Hf O Hf O O O Hf O O Hf Hf O O O Mo Mo O Ba O Ba O O O O O O Mo O O O O Mo O O O O O Mo Mo O", "tags": "1100110000001101000110000111010110110110110000010000101110000101010101111222211212222121212221212122212221121111211212122121111222121111111122121111111111111111111111111111", "positions_angstrom": [[0.755, 5.358, 12.379], [2.972, 5.498, 10.849], [2.245, 6.961, 6.185], [9.739, 0.756, 5.399], [0.975, 1.155, 11.399], [7.335, 10.136, 10.17], [4.377, 3.445, 6.967], [8.325, 4.834, 6.747], [2.793, 5.748, 7.114], [3.972, 4.904, 6.334], [1.731, 2.239, 9.037], [9.006, 8.667, 5.726], [4.955, 0.196, 12.322], [3.994, 9.462, 12.802], [6.05, 4.673, 8.975], [7.781, 0.325, 11.582], [5.438, 9.182, 6.803], [8.047, 7.608, 6.524], [8.058, 1.578, 7.17], [2.957, 2.801, 11.177], [3.545, 7.96, 10.686], [2.16, 9.079, 7.936], [0.265, 2.458, 6.975], [9.608, 6.411, 8.758], [4.755, 3.789, 8.527], [7.095, 3.989, 10.012], [2.703, 7.019, 12.972], [0.384, 10.177, 11.436], [3.973, 8.956, 6.128], [8.643, 4.363, 11.982], [6.451, 1.424, 7.047], [7.776, 1.921, 11.417], [0.801, 7.674, 19.293], [10.213, 9.863, 7.606], [10.058, 4.806, 11.357], [0.321, 3.559, 10.675], [1.187, 9.284, 5.528], [5.419, 6.011, 9.744], [4.089, 3.103, 12.293], [9.506, 5.06, 7.86], [9.672, 6.011, 10.319], [2.404, 5.512, 12.378], [5.422, 9.258, 8.446], [1.712, 4.614, 7.586], [3.032, 2.526, 6.853], [6.487, 8.022, 6.397], [5.645, 2.652, 6.335], [3.869, 6.512, 9.938], [9.346, 2.083, 6.309], [3.34, 6.514, 8.426], [2.411, 8.58, 6.4], [6.914, 4.845, 7.594], [6.565, 10.445, 12.643], [8.411, 7.38, 8.132], [0.377, 9.524, 9.996], [9.308, 10.216, 12.014], [1.504, 2.464, 10.599], [0.404, 7.352, 8.529], [8.251, 6.157, 5.81], [1.647, 2.975, 7.608], [6.047, 0.08, 6.244], [2.937, 8.416, 12.152], [5.942, 1.275, 8.58], [7.225, 3.475, 11.612], [10.173, 9.781, 5.985], [5.876, 10.432, 9.474], [8.738, 3.546, 5.826], [4.839, 0.214, 10.689], [0.667, 8.96, 8.55], [5.52, 3.663, 11.808], [1.411, 9.158, 12.253], [4.411, 1.611, 12.935], [2.426, 11.397, 17.562], [2.562, 5.568, 23.422], [9.559, 5.561, 23.428], [0.81, 1.426, 23.13], [0.815, 8.151, 24.523], [7.814, 9.045, 20.792], [9.559, 2.775, 21.112], [7.813, 6.677, 23.143], [9.579, 1.337, 19.635], [7.813, 1.428, 23.137], [6.064, 7.007, 24.954], [0.794, 4.148, 22.939], [4.311, 2.898, 24.523], [9.56, 7.967, 21.071], [2.56, 1.758, 24.94], [6.067, 5.28, 21.298], [6.058, 4.196, 24.907], [5.418, 6.811, 14.764], [2.57, 9.451, 24.886], [4.329, 9.4, 22.935], [0.806, 2.899, 24.522], [4.177, 7.389, 19.553], [4.32, 8.153, 24.522], [11.267, 6.12, 15.103], [9.566, 9.448, 24.9], [7.868, 7.664, 19.246], [2.566, 7.011, 24.946], [2.553, 4.198, 24.889], [6.065, 10.813, 23.418], [0.733, 9.132, 20.841], [9.562, 1.753, 24.948], [4.314, 1.428, 23.128], [6.07, 9.449, 24.898], [7.787, 3.829, 20.853], [6.114, 6.426, 19.545], [6.064, 5.562, 23.431], [6.094, 10.495, 21.234], [4.377, 3.893, 20.737], [2.736, 5.383, 21.11], [6.035, 1.254, 19.646], [6.056, 1.753, 24.946], [7.839, 5.152, 19.369], [9.528, 5.276, 21.298], [7.809, 2.899, 24.53], [4.79, 4.904, 19.09], [9.561, 10.812, 23.421], [4.214, 2.163, 15.894], [9.568, 7.006, 24.952], [4.319, 4.149, 22.942], [9.454, 3.784, 15.266], [4.317, 6.675, 23.138], [2.534, 1.277, 19.669], [7.781, 2.344, 19.365], [9.55, 9.26, 16.755], [7.826, 10.339, 19.17], [9.552, 4.196, 24.906], [7.807, 4.146, 22.945], [2.563, 10.817, 23.415], [2.622, 2.804, 21.071], [0.811, 6.674, 23.137], [4.299, 9.026, 20.815], [0.758, 10.861, 15.35], [0.824, 3.821, 20.875], [9.541, 10.527, 21.244], [0.822, 2.408, 19.386], [0.751, 10.371, 19.227], [7.974, 10.48, 17.115], [2.51, 10.532, 21.272], [0.809, 9.398, 22.937], [7.817, 8.153, 24.529], [9.486, 6.431, 19.606], [7.819, 9.397, 22.94], [9.618, 11.617, 17.564], [6.039, 11.341, 17.532], [6.714, 7.252, 15.807], [0.71, 10.306, 16.982], [9.778, 5.848, 17.514], [10.176, 8.321, 14.42], [2.623, 6.343, 17.927], [4.183, 4.782, 16.524], [7.213, 3.173, 13.47], [4.268, 10.313, 19.256], [4.198, 9.959, 15.897], [6.954, 9.035, 15.997], [2.457, 8.029, 21.047], [6.718, 3.709, 16.157], [4.23, 11.286, 16.925], [1.417, 4.026, 16.786], [3.275, 4.319, 13.149], [7.917, 1.246, 15.416], [1.564, 8.835, 16.864], [10.602, 4.974, 16.216], [4.279, 2.308, 19.177], [8.2, 6.598, 15.133], [6.209, 6.535, 17.368], [6.009, 2.719, 21.081], [0.861, 5.257, 19.512], [2.329, 6.621, 19.588], [7.813, 2.984, 15.09], [6.081, 7.988, 20.986]]}, "run_times": ["melt and quench of 2 cells with the learned potential PET-MAD, 64 runs (172 atoms): 2,215 to 5,011 s each on 4 vCPUs (AMD EPYC, Intel Xeon).", "r²SCAN relaxation, 128 runs (172 atoms): 112 to 2,247 s each on 16 vCPUs (AMD EPYC, Intel Xeon).", "HSE06 single point, 4 runs (172 atoms): 556 to 752 s each on 16 vCPUs (AMD EPYC, Intel Xeon)."]}